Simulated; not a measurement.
{"material": "amorphous Ta₀.₆Pr₀.₄O₂.₁ on 4H-SiC", "family": "amorphous insulators on GaN and silicon carbide", "design": {"channel": "4H-SiC", "host": "Ta", "guest": "Pr", "share": 0.4, "nitrogen": 0}, "what": "one periodic stack of amorphous Ta₀.₆Pr₀.₄O₂.₁ and 4H-SiC(0001), with two interfaces", "formula": "Pr12Ta18C120H24O75Si120", "method": "Quenched from the melt with the learned potential PET-MAD, and partly relaxed in r²SCAN (our DFT code) with the channel's inner planes held. The barriers use this stack's line-up, HSE06 edges for the channel, and dielectric-dependent PBE0 edges for the vibrating glass. The channel is two mirrored halves, whose backs are capped with hydrogen and face each other across a gap.", "check_against_measurements": {"summary": "Barriers for holes were compared with 18 photoemission values from three groups, mostly of simple oxides on GaN. A change of insulator within one group's values was 0.63 eV off, against 1.03 eV for predicting no change, but among the metal oxides alone it was hardly better than predicting no change. Barriers for electrons failed the same check (1.6 eV off, no better than no change), and oxynitrides, the interface's own dipole and the other properties are unchecked.", "properties": {"barrier for holes": {"bar": "missed, with an error in a change of 0.63 eV, where 0.5 was allowed and predicting no change gives 1.03", "least_change_taken_as_resolved": "0.65 eV"}}, "failed": {"barrier for electrons": "an error in a change of 1.63 eV, against a bar of 0.50 and 1.60 for predicting no change"}}, "caveats": ["The learned potential treated Pr as La. DFT has Pr with its 4f shell in the core, so the edges leave out any 4f levels.", "The hybrid's gaps of these glasses can miss those of real films by about 2 eV either way. Silica's is 9.9 eV against a measured 8.9 (Afanas'ev and Stesmans, 2000), and MgO's barriers on GaN are 2.3 eV for holes and 0.1 for electrons, against a measured 1.2 and 2.8 (Supardan and colleagues, 2019)."], "caution": "Some of these results are doubtful; see the notes after them.", "quench_ps": 13.8, "barriers_ev": {"electrons": -0.228, "holes": 2.951}, "r2scan_gap_at_one_k_point_ev": 1.764, "largest_force_left_ev_angstrom": 0.061, "structure_from_learned_potential": {"lattice_angstrom": [[9.228, 5.328, 0.0], [-9.228, 5.328, 0.0], [0.0, 0.0, 45.752]], "sites_fractional": [["Si", 0.0011, 0.4979, 0.5968], ["Si", 0.1611, 0.8297, 0.5983], ["Si", 0.9942, 0.9954, 0.6008], ["Si", 0.1652, 0.3344, 0.5978], ["Si", 0.3331, 0.6667, 0.598], ["Si", 0.3353, 0.1696, 0.5992], ["Si", 0.4998, 0.4984, 0.5984], ["Si", 0.6622, 0.834, 0.5998], ["Si", 0.494, 0.9924, 0.6002], ["Si", 0.6664, 0.3319, 0.598], ["Si", 0.8372, 0.6651, 0.5995], ["Si", 0.8356, 0.1676, 0.5993], ["C", 0.166, 0.6655, 0.5844], ["C", 0.3306, 0.9991, 0.5864], ["C", 0.165, 0.1651, 0.5866], ["C", 0.3339, 0.4998, 0.5851], ["C", 0.4977, 0.8319, 0.5844], ["C", 0.5011, 0.3332, 0.5842], ["C", 0.6685, 0.667, 0.5866], ["C", 0.831, 0.0, 0.5857], ["C", 0.6644, 0.1627, 0.5868], ["C", 0.8335, 0.4979, 0.585], ["C", 0.9978, 0.8324, 0.5848], ["C", 0.9987, 0.332, 0.5839], ["Si", 0.1667, 0.6667, 0.5435], ["Si", 0.3328, 0.9999, 0.5445], ["Si", 0.1661, 0.1659, 0.5446], ["Si", 0.3337, 0.5001, 0.5439], ["Si", 0.4999, 0.8334, 0.5438], ["Si", 0.5002, 0.3333, 0.5436], ["Si", 0.6674, 0.6671, 0.5446], ["Si", 0.8329, 0.0, 0.5444], ["Si", 0.666, 0.1654, 0.5445], ["Si", 0.8332, 0.4999, 0.5437], ["Si", 0.9993, 0.8334, 0.544], ["Si", 0.9995, 0.3328, 0.5433], ["C", 0.1667, 0.5, 0.5303], ["C", 0.3333, 0.8333, 0.5303], ["C", 0.1667, 1.0, 0.5303], ["C", 0.3333, 0.3333, 0.5303], ["C", 0.5, 0.6667, 0.5303], ["C", 0.5, 0.1667, 0.5303], ["C", 0.6667, 0.5, 0.5303], ["C", 0.8333, 0.8333, 0.5303], ["C", 0.6667, 1.0, 0.5303], ["C", 0.8333, 0.3333, 0.5303], ["C", 0.0, 0.6667, 0.5303], ["C", 0.0, 0.1667, 0.5303], ["Si", 0.1667, 0.5, 0.4889], ["Si", 0.3333, 0.8333, 0.4889], ["Si", 0.1667, 1.0, 0.4889], ["Si", 0.3333, 0.3333, 0.4889], ["Si", 0.5, 0.6667, 0.4889], ["Si", 0.5, 0.1667, 0.4889], ["Si", 0.6667, 0.5, 0.4889], ["Si", 0.8333, 0.8333, 0.4889], ["Si", 0.6667, 1.0, 0.4889], ["Si", 0.8333, 0.3333, 0.4889], ["Si", 0.0, 0.6667, 0.4889], ["Si", 0.0, 0.1667, 0.4889], ["C", 0.1667, 0.6667, 0.4751], ["C", 0.3333, 0.0, 0.4751], ["C", 0.1667, 0.1667, 0.4751], ["C", 0.3333, 0.5, 0.4751], ["C", 0.5, 0.8333, 0.4751], ["C", 0.5, 0.3333, 0.4751], ["C", 0.6667, 0.6667, 0.4751], ["C", 0.8333, 0.0, 0.4751], ["C", 0.6667, 0.1667, 0.4751], ["C", 0.8333, 0.5, 0.4751], ["C", 0.0, 0.8333, 0.4751], ["C", 0.0, 0.3333, 0.4751], ["Si", 0.1667, 0.6667, 0.4339], ["Si", 0.3333, 0.0, 0.4339], ["Si", 0.1667, 0.1667, 0.4339], ["Si", 0.3333, 0.5, 0.4339], ["Si", 0.5, 0.8333, 0.4339], ["Si", 0.5, 0.3333, 0.4339], ["Si", 0.6667, 0.6667, 0.4339], ["Si", 0.8333, 0.0, 0.4339], ["Si", 0.6667, 0.1667, 0.4339], ["Si", 0.8333, 0.5, 0.4339], ["Si", 0.0, 0.8333, 0.4339], ["Si", 0.0, 0.3333, 0.4339], ["C", 1.0, 0.5, 0.4202], ["C", 0.1667, 0.8333, 0.4202], ["C", 0.0, 0.0, 0.4202], ["C", 0.1667, 0.3333, 0.4202], ["C", 0.3333, 0.6667, 0.4202], ["C", 0.3333, 0.1667, 0.4202], ["C", 0.5, 0.5, 0.4202], ["C", 0.6667, 0.8333, 0.4202], ["C", 0.5, 1.0, 0.4202], ["C", 0.6667, 0.3333, 0.4202], ["C", 0.8333, 0.6667, 0.4202], ["C", 0.8333, 0.1667, 0.4202], ["Si", 1.0, 0.5, 0.3788], ["Si", 0.1667, 0.8333, 0.3788], ["Si", 0.0, 0.0, 0.3788], ["Si", 0.1667, 0.3333, 0.3788], ["Si", 0.3333, 0.6667, 0.3788], ["Si", 0.3333, 0.1667, 0.3788], ["Si", 0.5, 0.5, 0.3788], ["Si", 0.6667, 0.8333, 0.3788], ["Si", 0.5, 1.0, 0.3788], ["Si", 0.6667, 0.3333, 0.3788], ["Si", 0.8333, 0.6667, 0.3788], ["Si", 0.8333, 0.1667, 0.3788], ["C", 0.1667, 0.6667, 0.3651], ["C", 0.3333, 0.0, 0.3651], ["C", 0.1667, 0.1667, 0.3651], ["C", 0.3333, 0.5, 0.3651], ["C", 0.5, 0.8333, 0.3651], ["C", 0.5, 0.3333, 0.3651], ["C", 0.6667, 0.6667, 0.3651], ["C", 0.8333, 0.0, 0.3651], ["C", 0.6667, 0.1667, 0.3651], ["C", 0.8333, 0.5, 0.3651], ["C", 0.0, 0.8333, 0.3651], ["C", 0.0, 0.3333, 0.3651], ["H", 0.1667, 0.6667, 0.3417], ["H", 0.3333, 0.0, 0.3417], ["H", 0.1667, 0.1667, 0.3417], ["H", 0.3333, 0.5, 0.3417], ["H", 0.5, 0.8333, 0.3417], ["H", 0.5, 0.3333, 0.3417], ["H", 0.6667, 0.6667, 0.3417], ["H", 0.8333, 0.0, 0.3417], ["H", 0.6667, 0.1667, 0.3417], ["H", 0.8333, 0.5, 0.3417], ["H", 0.0, 0.8333, 0.3417], ["H", 0.0, 0.3333, 0.3417], ["Si", 0.0017, 0.5054, 0.0005], ["Si", 0.171, 0.8376, 0.9988], ["Si", 0.9983, 0.0075, 0.999], ["Si", 0.1634, 0.3337, 0.0003], ["Si", 0.3331, 0.6659, 0.9994], ["Si", 0.3319, 0.1711, 0.9981], ["Si", 0.5053, 0.5068, 0.9993], ["Si", 0.6693, 0.8379, 0.001], ["Si", 0.5048, 0.008, 0.9985], ["Si", 0.6708, 0.3409, 0.9996], ["Si", 0.8347, 0.6733, 0.9988], ["Si", 0.8354, 0.1773, 0.0014], ["C", 0.169, 0.6706, 0.0134], ["C", 0.3361, 0.0053, 0.0125], ["C", 0.1663, 0.169, 0.0135], ["C", 0.3352, 0.501, 0.0131], ["C", 0.5001, 0.8368, 0.0126], ["C", 0.5007, 0.3376, 0.0126], ["C", 0.6692, 0.6711, 0.0139], ["C", 0.8332, 0.0062, 0.014], ["C", 0.6669, 0.1724, 0.014], ["C", 0.8362, 0.5076, 0.0133], ["C", 0.0023, 0.839, 0.0121], ["C", 0.0022, 0.3404, 0.0147], ["Si", 0.1671, 0.6674, 0.0548], ["Si", 0.3339, 0.0011, 0.0543], ["Si", 0.1667, 0.1667, 0.0547], ["Si", 0.3338, 0.5, 0.0547], ["Si", 0.4998, 0.8341, 0.0545], ["Si", 0.4996, 0.3338, 0.0544], ["Si", 0.6671, 0.667, 0.0551], ["Si", 0.8335, 0.001, 0.0551], ["Si", 0.6661, 0.1673, 0.055], ["Si", 0.8338, 0.5015, 0.0548], ["Si", 0.0005, 0.8343, 0.0542], ["Si", 0.0005, 0.3347, 0.0555], ["C", 0.1667, 0.5, 0.0687], ["C", 0.3333, 0.8333, 0.0687], ["C", 0.1667, 1.0, 0.0687], ["C", 0.3333, 0.3333, 0.0687], ["C", 0.5, 0.6667, 0.0687], ["C", 0.5, 0.1667, 0.0687], ["C", 0.6667, 0.5, 0.0687], ["C", 0.8333, 0.8333, 0.0687], ["C", 0.6667, 1.0, 0.0687], ["C", 0.8333, 0.3333, 0.0687], ["C", 0.0, 0.6667, 0.0687], ["C", 0.0, 0.1667, 0.0687], ["Si", 0.1667, 0.5, 0.1101], ["Si", 0.3333, 0.8333, 0.1101], ["Si", 0.1667, 1.0, 0.1101], ["Si", 0.3333, 0.3333, 0.1101], ["Si", 0.5, 0.6667, 0.1101], ["Si", 0.5, 0.1667, 0.1101], ["Si", 0.6667, 0.5, 0.1101], ["Si", 0.8333, 0.8333, 0.1101], ["Si", 0.6667, 1.0, 0.1101], ["Si", 0.8333, 0.3333, 0.1101], ["Si", 0.0, 0.6667, 0.1101], ["Si", 0.0, 0.1667, 0.1101], ["C", 0.1667, 0.6667, 0.1238], ["C", 0.3333, 0.0, 0.1238], ["C", 0.1667, 0.1667, 0.1238], ["C", 0.3333, 0.5, 0.1238], ["C", 0.5, 0.8333, 0.1238], ["C", 0.5, 0.3333, 0.1238], ["C", 0.6667, 0.6667, 0.1238], ["C", 0.8333, 0.0, 0.1238], ["C", 0.6667, 0.1667, 0.1238], ["C", 0.8333, 0.5, 0.1238], ["C", 0.0, 0.8333, 0.1238], ["C", 0.0, 0.3333, 0.1238], ["Si", 0.1667, 0.6667, 0.1651], ["Si", 0.3333, 0.0, 0.1651], ["Si", 0.1667, 0.1667, 0.1651], ["Si", 0.3333, 0.5, 0.1651], ["Si", 0.5, 0.8333, 0.1651], ["Si", 0.5, 0.3333, 0.1651], ["Si", 0.6667, 0.6667, 0.1651], ["Si", 0.8333, 0.0, 0.1651], ["Si", 0.6667, 0.1667, 0.1651], ["Si", 0.8333, 0.5, 0.1651], ["Si", 0.0, 0.8333, 0.1651], ["Si", 0.0, 0.3333, 0.1651], ["C", 1.0, 0.5, 0.1787], ["C", 0.1667, 0.8333, 0.1787], ["C", 0.0, 0.0, 0.1787], ["C", 0.1667, 0.3333, 0.1787], ["C", 0.3333, 0.6667, 0.1787], ["C", 0.3333, 0.1667, 0.1787], ["C", 0.5, 0.5, 0.1787], ["C", 0.6667, 0.8333, 0.1787], ["C", 0.5, 1.0, 0.1787], ["C", 0.6667, 0.3333, 0.1787], ["C", 0.8333, 0.6667, 0.1787], ["C", 0.8333, 0.1667, 0.1787], ["Si", 1.0, 0.5, 0.2201], ["Si", 0.1667, 0.8333, 0.2201], ["Si", 0.0, 0.0, 0.2201], ["Si", 0.1667, 0.3333, 0.2201], ["Si", 0.3333, 0.6667, 0.2201], ["Si", 0.3333, 0.1667, 0.2201], ["Si", 0.5, 0.5, 0.2201], ["Si", 0.6667, 0.8333, 0.2201], ["Si", 0.5, 1.0, 0.2201], ["Si", 0.6667, 0.3333, 0.2201], ["Si", 0.8333, 0.6667, 0.2201], ["Si", 0.8333, 0.1667, 0.2201], ["C", 0.1667, 0.6667, 0.2339], ["C", 0.3333, 0.0, 0.2339], ["C", 0.1667, 0.1667, 0.2339], ["C", 0.3333, 0.5, 0.2339], ["C", 0.5, 0.8333, 0.2339], ["C", 0.5, 0.3333, 0.2339], ["C", 0.6667, 0.6667, 0.2339], ["C", 0.8333, 0.0, 0.2339], ["C", 0.6667, 0.1667, 0.2339], ["C", 0.8333, 0.5, 0.2339], ["C", 0.0, 0.8333, 0.2339], ["C", 0.0, 0.3333, 0.2339], ["H", 0.1667, 0.6667, 0.2573], ["H", 0.3333, 0.0, 0.2573], ["H", 0.1667, 0.1667, 0.2573], ["H", 0.3333, 0.5, 0.2573], ["H", 0.5, 0.8333, 0.2573], ["H", 0.5, 0.3333, 0.2573], ["H", 0.6667, 0.6667, 0.2573], ["H", 0.8333, 0.0, 0.2573], ["H", 0.6667, 0.1667, 0.2573], ["H", 0.8333, 0.5, 0.2573], ["H", 0.0, 0.8333, 0.2573], ["H", 0.0, 0.3333, 0.2573], ["O", 0.9874, 0.0153, 0.9635], ["O", 0.1156, 0.0559, 0.8657], ["Ta", 0.4962, 0.439, 0.8738], ["O", 0.6826, 0.4188, 0.7929], ["O", 0.6016, 0.6517, 0.7921], ["O", 0.3154, 0.0082, 0.9083], ["O", 0.5159, 0.0167, 0.9622], ["O", 0.8325, 0.847, 0.9135], ["Ta", 0.9833, 0.5128, 0.9236], ["O", 0.2124, 0.7409, 0.6803], ["O", 0.9862, 0.4685, 0.6855], ["O", 0.1472, 0.5186, 0.907], ["O", 0.8859, 0.3402, 0.7748], ["Ta", 0.0094, 0.3277, 0.6611], ["O", 0.0946, 0.563, 0.8041], ["O", 0.7009, 0.3434, 0.6986], ["O", 0.589, 0.5115, 0.6865], ["O", 0.1789, 0.8357, 0.9629], ["O", 0.4998, 0.4216, 0.8319], ["O", 0.8337, 0.3582, 0.9031], ["O", 0.3265, 0.6518, 0.9637], ["O", 0.577, 0.2842, 0.8727], ["O", 0.6794, 0.3517, 0.9644], ["Ta", 0.8803, 0.467, 0.8018], ["Pr", 0.5813, 0.8442, 0.8666], ["O", 0.7524, 0.727, 0.7284], ["O", 0.0142, 0.6844, 0.9097], ["O", 0.5572, 0.4494, 0.7452], ["O", 0.3484, 0.2995, 0.8952], ["O", 0.5033, 0.9905, 0.6918], ["Ta", 0.02, 0.1417, 0.8492], ["O", 0.899, 0.6667, 0.6892], ["O", 0.9789, 0.988, 0.6999], ["Pr", 0.3356, 0.0206, 0.859], ["O", 0.3482, 0.5414, 0.7645], ["O", 0.429, 0.2176, 0.6905], ["O", 0.9348, 0.674, 0.7951], ["O", 0.9732, 0.9766, 0.6354], ["O", 0.3632, 0.1967, 0.6347], ["Pr", 0.7991, 0.8217, 0.6681], ["O", 0.1379, 0.8014, 0.6335], ["O", 0.2135, 0.2072, 0.7374], ["O", 0.2953, 0.7857, 0.7746], ["O", 0.9994, 0.51, 0.9642], ["Ta", 0.5417, 0.1505, 0.7127], ["Ta", 0.879, 0.3514, 0.7261], ["O", 0.1672, 0.7912, 0.8365], ["Ta", 0.0323, 0.1593, 0.7163], ["O", 0.1522, 0.3496, 0.633], ["O", 0.5966, 0.0694, 0.8432], ["O", 0.3275, 0.1736, 0.9621], ["O", 0.1506, 0.3275, 0.9649], ["O", 0.6303, 0.5406, 0.9051], ["Pr", 0.1063, 0.3297, 0.7827], ["O", 0.6624, 0.3361, 0.6347], ["O", 0.8228, 0.6817, 0.9623], ["O", 0.8601, 0.1944, 0.6353], ["O", 0.1366, 0.3346, 0.8377], ["Pr", 0.3634, 0.83, 0.9299], ["O", 0.0921, 0.917, 0.766], ["O", 0.1575, 0.3166, 0.6862], ["O", 0.497, 0.4818, 0.6343], ["O", 0.9386, 0.1059, 0.753], ["O", 0.6237, 0.0762, 0.9006], ["Ta", 0.712, 0.217, 0.8689], ["O", 0.5509, 0.7514, 0.9163], ["Pr", 0.207, 0.5918, 0.8544], ["O", 0.0042, 0.4945, 0.6337], ["O", 0.427, 0.5678, 0.8708], ["Pr", 0.3099, 0.4532, 0.9332], ["Pr", 0.8255, 0.8704, 0.7721], ["O", 0.4072, 0.0923, 0.7448], ["Ta", 0.0212, 0.6512, 0.6619], ["O", 0.5216, 0.5275, 0.9626], ["Pr", 0.3693, 0.489, 0.7134], ["Ta", 0.5198, 0.3432, 0.6576], ["Ta", 0.1466, 0.7947, 0.7966], ["Pr", 0.5207, 0.2235, 0.9308], ["O", 0.0685, 0.3813, 0.7342], ["O", 0.7026, 0.1796, 0.7364], ["O", 0.8402, 0.1962, 0.9663], ["Ta", 0.685, 0.6964, 0.9353], ["O", 0.8883, 0.201, 0.6947], ["O", 0.604, 0.874, 0.7676], ["O", 0.8595, 0.1246, 0.8709], ["O", 0.4744, 0.9664, 0.6354], ["O", 0.4642, 0.7082, 0.6887], ["Pr", 0.0876, 0.9342, 0.9295], ["Ta", 0.7252, 0.5485, 0.7189], ["O", 0.3327, 0.6744, 0.6336], ["O", 0.8555, 0.657, 0.6353], ["Ta", 0.2662, 0.0998, 0.7668], ["O", 0.2864, 0.0133, 0.8028], ["O", 0.9559, 0.06, 0.8128], ["Ta", 0.5286, 0.4532, 0.7904], ["O", 0.8685, 0.5175, 0.7387], ["O", 0.4264, 0.7271, 0.8236], ["O", 0.3667, 0.8125, 0.8766], ["Pr", 0.7922, 0.0464, 0.9325], ["O", 0.8488, 0.3768, 0.8386], ["Ta", 0.4385, 0.729, 0.7832], ["O", 0.6468, 0.8337, 0.6348], ["O", 0.331, 0.2815, 0.7875], ["O", 0.6786, 0.8352, 0.9649], ["Ta", 0.4024, 0.8102, 0.6654]]}, "structure_after_r2scan": {"lattice_angstrom": [[9.228, 5.328, 0.0], [-9.228, 5.328, 0.0], [0.0, 0.0, 45.752]], "sites_fractional": [["Si", 0.0016, 0.4965, 0.5982], ["Si", 0.159, 0.8254, 0.5992], ["Si", 0.9937, 0.9933, 0.6013], ["Si", 0.1666, 0.3316, 0.5976], ["Si", 0.3323, 0.6637, 0.5979], ["Si", 0.3323, 0.1648, 0.599], ["Si", 0.4985, 0.4958, 0.599], ["Si", 0.6597, 0.8309, 0.6006], ["Si", 0.4948, 0.9916, 0.6002], ["Si", 0.6668, 0.3301, 0.5976], ["Si", 0.8312, 0.6633, 0.5997], ["Si", 0.8367, 0.1672, 0.6002], ["C", 0.1655, 0.6634, 0.5849], ["C", 0.3293, 0.9954, 0.5868], ["C", 0.1637, 0.1622, 0.5864], ["C", 0.3335, 0.4976, 0.5851], ["C", 0.4973, 0.8301, 0.5847], ["C", 0.4999, 0.3306, 0.5846], ["C", 0.6642, 0.6653, 0.5864], ["C", 0.8294, 0.9975, 0.5868], ["C", 0.6653, 0.1617, 0.5869], ["C", 0.8339, 0.4971, 0.5857], ["C", 0.997, 0.8303, 0.5854], ["C", 0.9995, 0.331, 0.5846], ["Si", 0.1664, 0.6662, 0.5437], ["Si", 0.3323, 0.9989, 0.5446], ["Si", 0.1657, 0.1651, 0.5445], ["Si", 0.3338, 0.4998, 0.5438], ["Si", 0.5, 0.8329, 0.5439], ["Si", 0.5, 0.333, 0.5437], ["Si", 0.6662, 0.6669, 0.5446], ["Si", 0.8323, 0.9994, 0.5448], ["Si", 0.6665, 0.1651, 0.5445], ["Si", 0.8337, 0.4998, 0.544], ["Si", 0.9994, 0.8331, 0.5444], ["Si", 0.9996, 0.3327, 0.5436], ["C", 0.1667, 0.5, 0.5303], ["C", 0.3333, 0.8333, 0.5303], ["C", 0.1667, 1.0, 0.5303], ["C", 0.3333, 0.3333, 0.5303], ["C", 0.5, 0.6667, 0.5303], ["C", 0.5, 0.1667, 0.5303], ["C", 0.6667, 0.5, 0.5303], ["C", 0.8333, 0.8333, 0.5303], ["C", 0.6667, 1.0, 0.5303], ["C", 0.8333, 0.3333, 0.5303], ["C", 0.0, 0.6667, 0.5303], ["C", 0.0, 0.1667, 0.5303], ["Si", 0.1667, 0.5, 0.4889], ["Si", 0.3333, 0.8333, 0.4889], ["Si", 0.1667, 1.0, 0.4889], ["Si", 0.3333, 0.3333, 0.4889], ["Si", 0.5, 0.6667, 0.4889], ["Si", 0.5, 0.1667, 0.4889], ["Si", 0.6667, 0.5, 0.4889], ["Si", 0.8333, 0.8333, 0.4889], ["Si", 0.6667, 1.0, 0.4889], ["Si", 0.8333, 0.3333, 0.4889], ["Si", 0.0, 0.6667, 0.4889], ["Si", 0.0, 0.1667, 0.4889], ["C", 0.1667, 0.6667, 0.4751], ["C", 0.3333, 0.0, 0.4751], ["C", 0.1667, 0.1667, 0.4751], ["C", 0.3333, 0.5, 0.4751], ["C", 0.5, 0.8333, 0.4751], ["C", 0.5, 0.3333, 0.4751], ["C", 0.6667, 0.6667, 0.4751], ["C", 0.8333, 0.0, 0.4751], ["C", 0.6667, 0.1667, 0.4751], ["C", 0.8333, 0.5, 0.4751], ["C", 0.0, 0.8333, 0.4751], ["C", 0.0, 0.3333, 0.4751], ["Si", 0.1667, 0.6667, 0.4339], ["Si", 0.3333, 0.0, 0.4339], ["Si", 0.1667, 0.1667, 0.4339], ["Si", 0.3333, 0.5, 0.4339], ["Si", 0.5, 0.8333, 0.4339], ["Si", 0.5, 0.3333, 0.4339], ["Si", 0.6667, 0.6667, 0.4339], ["Si", 0.8333, 0.0, 0.4339], ["Si", 0.6667, 0.1667, 0.4339], ["Si", 0.8333, 0.5, 0.4339], ["Si", 0.0, 0.8333, 0.4339], ["Si", 0.0, 0.3333, 0.4339], ["C", 1.0, 0.5, 0.4202], ["C", 0.1667, 0.8333, 0.4202], ["C", 0.0, 0.0, 0.4202], ["C", 0.1667, 0.3333, 0.4202], ["C", 0.3333, 0.6667, 0.4202], ["C", 0.3333, 0.1667, 0.4202], ["C", 0.5, 0.5, 0.4202], ["C", 0.6667, 0.8333, 0.4202], ["C", 0.5, 1.0, 0.4202], ["C", 0.6667, 0.3333, 0.4202], ["C", 0.8333, 0.6667, 0.4202], ["C", 0.8333, 0.1667, 0.4202], ["Si", 1.0, 0.5, 0.3788], ["Si", 0.1667, 0.8333, 0.3788], ["Si", 0.0, 0.0, 0.3788], ["Si", 0.1667, 0.3333, 0.3788], ["Si", 0.3333, 0.6667, 0.3788], ["Si", 0.3333, 0.1667, 0.3788], ["Si", 0.5, 0.5, 0.3788], ["Si", 0.6667, 0.8333, 0.3788], ["Si", 0.5, 1.0, 0.3788], ["Si", 0.6667, 0.3333, 0.3788], ["Si", 0.8333, 0.6667, 0.3788], ["Si", 0.8333, 0.1667, 0.3788], ["C", 0.1667, 0.6667, 0.3651], ["C", 0.3333, 0.0, 0.3651], ["C", 0.1667, 0.1667, 0.3651], ["C", 0.3333, 0.5, 0.3651], ["C", 0.5, 0.8333, 0.3651], ["C", 0.5, 0.3333, 0.3651], ["C", 0.6667, 0.6667, 0.3651], ["C", 0.8333, 0.0, 0.3651], ["C", 0.6667, 0.1667, 0.3651], ["C", 0.8333, 0.5, 0.3651], ["C", 0.0, 0.8333, 0.3651], ["C", 0.0, 0.3333, 0.3651], ["H", 0.1667, 0.6667, 0.3417], ["H", 0.3333, 0.0, 0.3417], ["H", 0.1667, 0.1667, 0.3417], ["H", 0.3333, 0.5, 0.3417], ["H", 0.5, 0.8333, 0.3417], ["H", 0.5, 0.3333, 0.3417], ["H", 0.6667, 0.6667, 0.3417], ["H", 0.8333, 0.0, 0.3417], ["H", 0.6667, 0.1667, 0.3417], ["H", 0.8333, 0.5, 0.3417], ["H", 0.0, 0.8333, 0.3417], ["H", 0.0, 0.3333, 0.3417], ["Si", 0.0014, 0.5027, 0.001], ["Si", 0.1719, 0.8344, 0.9991], ["Si", 0.0026, 0.0039, 0.9986], ["Si", 0.1603, 0.3302, 0.9992], ["Si", 0.3324, 0.662, 0.9998], ["Si", 0.3344, 0.1726, 0.9985], ["Si", 0.5068, 0.5055, 0.0002], ["Si", 0.6712, 0.8391, 0.0001], ["Si", 0.5023, 0.006, 0.9996], ["Si", 0.6704, 0.3386, 0.9996], ["Si", 0.836, 0.6716, 0.9994], ["Si", 0.8313, 0.1723, 0.0015], ["C", 0.1692, 0.6679, 0.0137], ["C", 0.3345, 0.0041, 0.0128], ["C", 0.1667, 0.1681, 0.0131], ["C", 0.3338, 0.497, 0.0129], ["C", 0.5006, 0.8349, 0.0123], ["C", 0.5023, 0.3373, 0.0132], ["C", 0.6705, 0.672, 0.0138], ["C", 0.8363, 0.0046, 0.0134], ["C", 0.6655, 0.1701, 0.0146], ["C", 0.8362, 0.5055, 0.0133], ["C", 0.0037, 0.8365, 0.0122], ["C", 0.0002, 0.3368, 0.0144], ["Si", 0.1671, 0.6669, 0.0549], ["Si", 0.3334, 0.001, 0.0544], ["Si", 0.1667, 0.1667, 0.0545], ["Si", 0.3331, 0.4986, 0.0546], ["Si", 0.5001, 0.8336, 0.0544], ["Si", 0.5, 0.3336, 0.0546], ["Si", 0.6674, 0.6675, 0.0551], ["Si", 0.834, 0.0006, 0.0548], ["Si", 0.6658, 0.1671, 0.0552], ["Si", 0.8337, 0.5011, 0.0548], ["Si", 0.0008, 0.834, 0.0543], ["Si", 0.0003, 0.334, 0.0552], ["C", 0.1667, 0.5, 0.0687], ["C", 0.3333, 0.8333, 0.0687], ["C", 0.1667, 1.0, 0.0687], ["C", 0.3333, 0.3333, 0.0687], ["C", 0.5, 0.6667, 0.0687], ["C", 0.5, 0.1667, 0.0687], ["C", 0.6667, 0.5, 0.0687], ["C", 0.8333, 0.8333, 0.0687], ["C", 0.6667, 1.0, 0.0687], ["C", 0.8333, 0.3333, 0.0687], ["C", 0.0, 0.6667, 0.0687], ["C", 0.0, 0.1667, 0.0687], ["Si", 0.1667, 0.5, 0.1101], ["Si", 0.3333, 0.8333, 0.1101], ["Si", 0.1667, 1.0, 0.1101], ["Si", 0.3333, 0.3333, 0.1101], ["Si", 0.5, 0.6667, 0.1101], ["Si", 0.5, 0.1667, 0.1101], ["Si", 0.6667, 0.5, 0.1101], ["Si", 0.8333, 0.8333, 0.1101], ["Si", 0.6667, 1.0, 0.1101], ["Si", 0.8333, 0.3333, 0.1101], ["Si", 0.0, 0.6667, 0.1101], ["Si", 0.0, 0.1667, 0.1101], ["C", 0.1667, 0.6667, 0.1238], ["C", 0.3333, 0.0, 0.1238], ["C", 0.1667, 0.1667, 0.1238], ["C", 0.3333, 0.5, 0.1238], ["C", 0.5, 0.8333, 0.1238], ["C", 0.5, 0.3333, 0.1238], ["C", 0.6667, 0.6667, 0.1238], ["C", 0.8333, 0.0, 0.1238], ["C", 0.6667, 0.1667, 0.1238], ["C", 0.8333, 0.5, 0.1238], ["C", 0.0, 0.8333, 0.1238], ["C", 0.0, 0.3333, 0.1238], ["Si", 0.1667, 0.6667, 0.1651], ["Si", 0.3333, 0.0, 0.1651], ["Si", 0.1667, 0.1667, 0.1651], ["Si", 0.3333, 0.5, 0.1651], ["Si", 0.5, 0.8333, 0.1651], ["Si", 0.5, 0.3333, 0.1651], ["Si", 0.6667, 0.6667, 0.1651], ["Si", 0.8333, 0.0, 0.1651], ["Si", 0.6667, 0.1667, 0.1651], ["Si", 0.8333, 0.5, 0.1651], ["Si", 0.0, 0.8333, 0.1651], ["Si", 0.0, 0.3333, 0.1651], ["C", 1.0, 0.5, 0.1787], ["C", 0.1667, 0.8333, 0.1787], ["C", 0.0, 0.0, 0.1787], ["C", 0.1667, 0.3333, 0.1787], ["C", 0.3333, 0.6667, 0.1787], ["C", 0.3333, 0.1667, 0.1787], ["C", 0.5, 0.5, 0.1787], ["C", 0.6667, 0.8333, 0.1787], ["C", 0.5, 1.0, 0.1787], ["C", 0.6667, 0.3333, 0.1787], ["C", 0.8333, 0.6667, 0.1787], ["C", 0.8333, 0.1667, 0.1787], ["Si", 1.0, 0.5, 0.2201], ["Si", 0.1667, 0.8333, 0.2201], ["Si", 0.0, 0.0, 0.2201], ["Si", 0.1667, 0.3333, 0.2201], ["Si", 0.3333, 0.6667, 0.2201], ["Si", 0.3333, 0.1667, 0.2201], ["Si", 0.5, 0.5, 0.2201], ["Si", 0.6667, 0.8333, 0.2201], ["Si", 0.5, 1.0, 0.2201], ["Si", 0.6667, 0.3333, 0.2201], ["Si", 0.8333, 0.6667, 0.2201], ["Si", 0.8333, 0.1667, 0.2201], ["C", 0.1667, 0.6667, 0.2339], ["C", 0.3333, 0.0, 0.2339], ["C", 0.1667, 0.1667, 0.2339], ["C", 0.3333, 0.5, 0.2339], ["C", 0.5, 0.8333, 0.2339], ["C", 0.5, 0.3333, 0.2339], ["C", 0.6667, 0.6667, 0.2339], ["C", 0.8333, 0.0, 0.2339], ["C", 0.6667, 0.1667, 0.2339], ["C", 0.8333, 0.5, 0.2339], ["C", 0.0, 0.8333, 0.2339], ["C", 0.0, 0.3333, 0.2339], ["H", 0.1667, 0.6667, 0.2573], ["H", 0.3333, 0.0, 0.2573], ["H", 0.1667, 0.1667, 0.2573], ["H", 0.3333, 0.5, 0.2573], ["H", 0.5, 0.8333, 0.2573], ["H", 0.5, 0.3333, 0.2573], ["H", 0.6667, 0.6667, 0.2573], ["H", 0.8333, 0.0, 0.2573], ["H", 0.6667, 0.1667, 0.2573], ["H", 0.8333, 0.5, 0.2573], ["H", 0.0, 0.8333, 0.2573], ["H", 0.0, 0.3333, 0.2573], ["O", 0.0016, 0.005, 0.9623], ["O", 0.1323, 0.0324, 0.8669], ["Ta", 0.5192, 0.4261, 0.8757], ["O", 0.7111, 0.3979, 0.7943], ["O", 0.6455, 0.6395, 0.7931], ["O", 0.3139, 0.9808, 0.9089], ["O", 0.5049, 0.0137, 0.9636], ["O", 0.8235, 0.8439, 0.9114], ["Ta", 0.9983, 0.4945, 0.9243], ["O", 0.2659, 0.7533, 0.6814], ["O", 0.0396, 0.4662, 0.6874], ["O", 0.1735, 0.5228, 0.9081], ["O", 0.9161, 0.3178, 0.7762], ["Ta", 0.0268, 0.3153, 0.6617], ["O", 0.1214, 0.5304, 0.807], ["O", 0.748, 0.3306, 0.7011], ["O", 0.6075, 0.4865, 0.6876], ["O", 0.1812, 0.8271, 0.9632], ["O", 0.5324, 0.4133, 0.8331], ["O", 0.8703, 0.3185, 0.9052], ["O", 0.3248, 0.6409, 0.9643], ["O", 0.5989, 0.2646, 0.8774], ["O", 0.6767, 0.3486, 0.9645], ["Ta", 0.9088, 0.4431, 0.8038], ["Pr", 0.61, 0.8322, 0.8717], ["O", 0.7845, 0.708, 0.7279], ["O", 0.996, 0.65, 0.9093], ["O", 0.5939, 0.4346, 0.7458], ["O", 0.3727, 0.2915, 0.8986], ["O", 0.5605, 0.9797, 0.6904], ["Ta", 0.0415, 0.1178, 0.8484], ["O", 0.9323, 0.6509, 0.6881], ["O", 0.0042, 0.9695, 0.6998], ["Pr", 0.3558, 0.9903, 0.8597], ["O", 0.3894, 0.5124, 0.7692], ["O", 0.4711, 0.201, 0.6891], ["O", 0.9689, 0.6496, 0.7963], ["O", 0.9754, 0.9802, 0.6362], ["O", 0.3535, 0.183, 0.6349], ["Pr", 0.8163, 0.8043, 0.6679], ["O", 0.1342, 0.7911, 0.6348], ["O", 0.2452, 0.1851, 0.7381], ["O", 0.3258, 0.7488, 0.7766], ["O", 0.0027, 0.5052, 0.9646], ["Ta", 0.583, 0.1353, 0.7114], ["Ta", 0.9114, 0.3337, 0.7294], ["O", 0.1939, 0.7679, 0.8367], ["Ta", 0.0687, 0.1443, 0.7155], ["O", 0.1651, 0.3416, 0.6333], ["O", 0.6099, 0.0462, 0.8465], ["O", 0.3375, 0.1858, 0.9627], ["O", 0.1413, 0.3198, 0.9634], ["O", 0.6505, 0.5382, 0.9057], ["Pr", 0.137, 0.3042, 0.7837], ["O", 0.662, 0.3285, 0.6346], ["O", 0.8288, 0.6836, 0.9627], ["O", 0.8668, 0.1958, 0.6364], ["O", 0.1608, 0.313, 0.8392], ["Pr", 0.3868, 0.8237, 0.9316], ["O", 0.1261, 0.895, 0.7664], ["O", 0.1916, 0.3028, 0.6867], ["O", 0.4949, 0.4761, 0.6351], ["O", 0.9708, 0.0923, 0.7522], ["O", 0.6512, 0.0486, 0.9032], ["Ta", 0.7302, 0.195, 0.8712], ["O", 0.5291, 0.7063, 0.9184], ["Pr", 0.241, 0.5753, 0.8553], ["O", 0.0159, 0.4915, 0.6352], ["O", 0.4412, 0.5467, 0.8718], ["Pr", 0.3264, 0.4465, 0.9339], ["Pr", 0.8636, 0.8557, 0.7702], ["O", 0.4427, 0.0725, 0.7431], ["Ta", 0.0784, 0.6519, 0.6654], ["O", 0.5285, 0.5292, 0.9636], ["Pr", 0.397, 0.4765, 0.7152], ["Ta", 0.5155, 0.3282, 0.6558], ["Ta", 0.1808, 0.7719, 0.7965], ["Pr", 0.5162, 0.2005, 0.9325], ["O", 0.1075, 0.369, 0.7361], ["O", 0.7346, 0.1609, 0.7382], ["O", 0.8244, 0.1834, 0.9665], ["Ta", 0.688, 0.6948, 0.9365], ["O", 0.9223, 0.1915, 0.6962], ["O", 0.641, 0.8584, 0.7695], ["O", 0.8789, 0.0977, 0.8697], ["O", 0.4836, 0.9661, 0.6355], ["O", 0.4958, 0.6912, 0.6886], ["Pr", 0.0792, 0.893, 0.9276], ["Ta", 0.7561, 0.5278, 0.7182], ["O", 0.3353, 0.6662, 0.6339], ["O", 0.8285, 0.6551, 0.6348], ["Ta", 0.3038, 0.0787, 0.7662], ["O", 0.321, 0.9868, 0.8023], ["O", 0.9926, 0.0441, 0.8108], ["Ta", 0.5602, 0.4368, 0.7912], ["O", 0.9004, 0.5025, 0.7402], ["O", 0.4713, 0.7188, 0.8261], ["O", 0.3872, 0.7991, 0.8783], ["Pr", 0.8663, 0.0811, 0.9317], ["O", 0.8644, 0.351, 0.8409], ["Ta", 0.4825, 0.7091, 0.786], ["O", 0.6374, 0.8258, 0.6371], ["O", 0.3664, 0.2545, 0.7885], ["O", 0.6863, 0.843, 0.9635], ["Ta", 0.4575, 0.8074, 0.6628]]}, "definitions": "The barrier for holes is the channel's valence edge less the insulator's, and that for electrons is the insulator's conduction edge less the channel's. By our own rule, the glass's valence edge passes over one filled level for every 20 anions, which in oxides usually puts it 0.2 to 0.7 eV under the highest, and with nitrogen can put it further. Its conduction edge passes over up to as many empty levels that are spread over fewer than ten atoms.", "notes_on_the_results": {"known_limit": "Against 12 measured cases on GaN and SiC, ten of this method's conduction edges were within about 0.8 eV, as often high as low. MgO's was about 3 eV too low, and that of an oxide of Al and Ti 1.5 eV too high. So a change in the barrier for electrons between insulators was no better than predicting none. Where our DFT code holds a lanthanide's 4f shell in the core, it uses pslibrary's PAW files with an added f projector. That projector was set by agreement with VASP, so a repeat in VASP isn't wholly independent. "}, "run_times": ["r²SCAN and HSE06 on the channel's crystal in our DFT code (8 atoms): 8 s on 16 vCPUs (Intel Xeon).", "melt, quench and vibrations of the glass with PET-MAD, 6 runs (93 atoms): 1,239 to 1,942 s each on 4 vCPUs (AMD EPYC).", "r²SCAN relaxation of the glass in our DFT code, 6 runs (93 atoms): 182 to 461 s each on 16 vCPUs (AMD EPYC).", "levels of the glass in our DFT code, once with HSE06 and twice with dielectric-dependent PBE0, 6 runs (93 atoms): 188 to 237 s each on 16 vCPUs (AMD EPYC).", "melt and quench of the insulator on the channel with PET-MAD, 10 runs (273 atoms): 677 to 1,231 s each on 16 vCPUs (AMD EPYC, Intel Xeon).", "r²SCAN relaxation of the stack in our DFT code, 10 runs (369 atoms): 244 to 785 s each on 16 vCPUs (AMD EPYC, Intel Xeon)."]}